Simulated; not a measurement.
{"formula": "ScTa2C2", "space_group": "C2/c", "property": "plasma frequency and Fermi velocity", "method": {"name": "r²SCAN", "program": "The DFT code and BoltzTraP2 26.3.1", "known_error": "In our tests on 28 metals, its plasma frequencies missed the measured ones by 13% in the median and were mostly too high, most of all in the magnets Fe and FeSn, at 1.7 and 2.6 times the measured."}, "notes": ["BoltzTraP2 interpolated the bands from 9462 irreducible k-points. The sums over the Fermi surface are at 300 K, without spin–orbit coupling. The plasma frequency is Drude's, unscreened. All electrons are taken to have one mean free path λ, which isn't calculated. Correlations that make electrons heavier are left out."], "structure": {"cell": {"a": 5.529, "b": 9.469, "c": 5.535, "beta": 110.41}, "sites": [["Sc", "4e", 0, 0.082, 0.25], ["Ta", "4e", 0, 0.4387, 0.25], ["Ta", "4e", 0, 0.7563, 0.25], ["C", "8f", 0.2397, 0.4129, 0.0017]], "relaxed_in": "r²SCAN", "starting_structure": "a calculated one from the Alexandria database"}, "values": {"plasma_frequency_eV": 3.18, "rms_fermi_velocity_1e5_m_per_s": 3.72, "resistivity_times_mean_free_path_1e-16_ohm_m2": 19.7, "lowest_plasma_frequency_eV": 2.61, "highest_plasma_frequency_eV": 4.03, "resistivity_times_mean_free_path_along_best_axis_1e-16_ohm_m2": 13.1, "resistivity_times_mean_free_path_along_worst_axis_1e-16_ohm_m2": 27.7}, "ground_state": {"method": "r²SCAN", "program": "dft", "energy_above_hull_meV_per_atom": 79, "magnetic_order": "none"}, "notes_on_the_results": {"notes": ["The plasma frequency is 4.03 eV at 5° from [101], 2.69 along b and 2.61 at 5° from [10−1], with a root mean square of 3.18. On their own k-mesh, these sums have 0.38 states per eV and atom at the Fermi level.", "The resistivity times λ is 13.1 × 10⁻¹⁶ Ω m² at 9° from [101], 24.9 at 9° from [10−1] and 27.7 along b, with a harmonic mean of 19.7."]}, "run_times": {"this_property": ["r²SCAN single point with band energies, 14 runs (10 atoms, 7×7×7 k-mesh): from 8 s (bands at 165 k-points) to 39 s (bands at 1,892 k-points) on 16 vCPUs, summing to 4.7 min.", "BoltzTraP2, band interpolation and Boltzmann transport, 3 runs (10 atoms): from 3 s (5 bands, 165 irreducible k-points) to 6 s (6 bands, 1,106 irreducible k-points) on 4 vCPUs (AMD EPYC), summing to 13 s.", "BoltzTraP2, band interpolation and Boltzmann transport, 2 runs (10 atoms, 6 bands): 28 s (3,312 irreducible k-points) and 4.4 min (9,462 irreducible k-points) on 32 vCPUs (Intel Xeon).", "Together these used 3.9 vCPU-hours."]}}